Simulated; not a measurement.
{"material": "amorphous SiO₂/largely crystalline HfO₂ with an oxide layer of 75% Li and 25% V", "family": "dipole layers between amorphous silica and largely crystalline hafnia", "design": {"dopant": "V", "codopant": "Li", "share": 75}, "added_cations_1e14_per_cm2": {"Li": 5.44, "V": 1.81}, "method": "Learned potentials made this structure. NEP89 quenched the two films, and PET-MAD relaxed them, and then, with every mass set to 25 u, melted the middle of the stack at 5000 K, held it at 3200 K for 4.5 ps, cooled it to 1400 K in 9 ps and then to 100 K, and relaxed it. r²SCAN at 500 eV (PAW, Γ point, dipole correction) then relaxed it for up to 12 steps, towards 0.12 eV/Å. Atoms tagged 0 stayed where the potentials put them, and those tagged 2 moved as one body. The undoped stacks' and crystalline oxides' values were calculated beforehand in the DFT code, with the same PAW files. A threshold shift is the vacuum step of a blank, which is the same stack with a layer of HfO₂, less this stack's.", "check_against_measurements": "This method missed its check: for six elements, differences between mean shifts were 0.32 V off, where 0.25 was allowed and predicting no change gives 0.44. That supports a large change's direction, and not its size. The other quantities are unchecked. No measured shift was compared for Li. No measured shift was compared for V.", "limits": "There is no silicon channel, gate metal or fixed charge, and the layer was put at the interface by hand. The potentials have no explicit long-range electrostatics. PET-MAD's energies favour large dipoles more than r²SCAN's do, so it probably exaggerates differences between layers. The slab's free faces can set its gap. The melt's height is fixed by an assumed volume for each oxide, which the added thickness mostly repeats.", "note": "This is one small glass. Its step scatters from glass to glass by 0.6 to 1.2 V, depending on the layer, so only the mean of many is a prediction. A state's shares are as the DFT code divides it among the atoms, and another division would give other shares.", "zero_of_the_shifts": "The blank only adds HfO₂ to HfO₂, which should shift nothing, yet its vacuum step lies 0.26 ± 0.05 V from that of the stack with no layer, for an unknown cause. So the zero of these shifts is unsure by about that much, and those from the blank were mostly more negative than the measured ones.", "threshold_shift_of_all_cells_V": {"mean": -0.813, "standard_error": 0.087, "cells": 126, "mean_from_the_stack_with_no_layer": -0.547}, "r2SCAN": {"vacuum_step_hafnia_less_silica_eV": -1.901, "slab_gap_eV": 2.125, "highest_filled_state_shares": {"O": 0.93, "Si": 0.04, "Hf": 0.0, "Li": 0.03, "V": 0.0}, "lowest_empty_state_shares": {"O": 0.29, "Si": 0.01, "Hf": 0.02, "Li": 0.0, "V": 0.68}, "threshold_shift_V": 1.017, "largest_force_left_eV_per_angstrom": 0.108, "dopants": {"Li": {"effective_coordination_number": 2.84, "oxygen_bond_angstrom": 1.966, "share_of_its_oxygens_on_Si": 0.29, "share_of_its_oxygens_on_Hf": 0.79}, "V": {"effective_coordination_number": 3.69, "oxygen_bond_angstrom": 1.724, "share_of_its_oxygens_on_Si": 0.38, "share_of_its_oxygens_on_Hf": 0.5}}, "Si_O_Si_bridges": 44, "oxygens_on_one_Si": 8, "O_O_bonds": 0}, "structure_from_the_learned_potentials": {"cell_angstrom": [10.5, 10.5, 28.0], "elements": "O Si O O O O Si O O O Si O O Si O O Si Si Si O O Si O O O Si Si O Si O O O Si O O Si Si O O Si O Si O Si O O O O Si Si O O Si O O Si O O Si O O O O O O O Si O O O Si O O O Hf O O O O O Hf O O Hf O O Hf O O O Hf O O O Hf O O O Hf O Hf O O O O O O O O O O O Hf O O Hf Hf Hf O O Hf O O Hf Hf Hf Hf Hf Hf Hf O O O Hf Hf Hf O O O O O O Hf O Li Li O O Li O Li Li O V Li O O V O O", "tags": "0100100010110011011101001011001101001001100010000001001000010111011011111122122211121122122121122121112221121222221121222221212221111111211112121111111111111111", "positions_angstrom": [[7.891, 5.193, 6.328], [9.154, 1.865, 10.522], [6.822, 0.282, 8.057], [1.609, 0.13, 8.008], [2.066, 1.445, 10.131], [0.536, 1.276, 5.886], [8.693, 3.921, 6.992], [8.406, 7.182, 8.029], [3.875, 8.592, 12.086], [0.491, 7.145, 7.921], [8.879, 4.688, 10.094], [7.747, 2.016, 9.811], [2.058, 3.404, 5.378], [9.74, 7.282, 8.967], [9.736, 6.072, 10.092], [7.317, 9.23, 9.916], [4.563, 2.6, 8.266], [2.701, 7.487, 11.643], [7.23, 6.339, 13.723], [7.397, 5.003, 10.586], [5.439, 8.671, 7.761], [0.05, 9.011, 11.387], [3.94, 5.146, 5.239], [1.858, 6.798, 5.648], [3.056, 4.943, 9.743], [4.308, 0.776, 5.937], [5.985, 5.615, 11.05], [0.721, 10.439, 11.815], [6.03, 9.64, 8.911], [7.02, 7.79, 5.855], [6.396, 9.776, 12.212], [4.126, 0.58, 12.326], [7.302, 1.797, 8.323], [10.147, 8.634, 9.813], [4.41, 7.724, 5.493], [0.564, 7.515, 6.325], [7.82, 9.764, 11.387], [9.622, 7.086, 5.697], [4.414, 2.258, 5.189], [3.664, 3.859, 10.792], [8.643, 0.718, 11.568], [1.221, 1.483, 8.81], [6.127, 2.892, 8.364], [3.434, 6.524, 5.975], [5.022, 4.407, 11.508], [3.928, 3.719, 7.312], [5.436, 10.142, 5.58], [4.317, 1.161, 7.529], [8.194, 6.815, 6.448], [3.628, 3.622, 5.723], [8.135, 2.38, 7.039], [2.918, 6.139, 12.407], [0.884, 2.815, 6.307], [3.536, 6.479, 7.585], [10.164, 1.429, 9.335], [1.424, 10.497, 6.386], [8.848, 4.271, 8.552], [2.868, 0.084, 5.649], [5.616, 8.594, 6.144], [9.513, 3.421, 10.98], [0.703, 9.109, 6.067], [6.395, 6.548, 12.352], [2.63, 3.288, 11.912], [4.889, 9.992, 10.002], [10.112, 3.799, 6.218], [4.129, 2.656, 9.801], [3.678, 6.346, 9.21], [1.507, 2.741, 7.823], [5.24, 6.4, 9.816], [9.014, 8.856, 12.025], [4.844, 9.805, 11.63], [2.856, 7.497, 9.989], [4.646, 6.29, 17.002], [4.783, 9.229, 18.342], [10.12, 0.66, 21.282], [8.372, 10.044, 20.995], [7.824, 4.822, 13.766], [6.62, 9.722, 22.807], [8.371, 7.32, 20.803], [8.368, 2.071, 20.795], [10.132, 4.857, 17.341], [1.732, 9.025, 17.581], [8.269, 0.59, 17.301], [4.869, 8.575, 22.384], [7.084, 8.323, 17.469], [8.511, 7.348, 14.05], [1.368, 8.576, 22.388], [1.368, 4.798, 20.997], [6.709, 3.321, 18.382], [4.869, 10.045, 20.992], [8.369, 3.322, 22.381], [9.998, 3.383, 18.725], [8.37, 4.796, 20.995], [1.136, 3.482, 16.765], [8.386, 7.274, 18.668], [3.12, 2.029, 22.751], [3.124, 7.281, 22.76], [10.073, 6.06, 19.152], [6.619, 5.909, 21.286], [4.492, 9.674, 15.835], [10.32, 10.197, 17.338], [2.355, 1.423, 14.145], [4.867, 4.797, 20.996], [6.616, 7.281, 22.755], [6.618, 2.03, 22.749], [4.896, 1.28, 17.125], [6.448, 6.753, 15.087], [4.865, 7.322, 20.8], [1.625, 1.025, 17.064], [4.867, 2.071, 20.795], [10.116, 2.028, 22.754], [1.369, 10.046, 20.995], [3.119, 0.66, 21.28], [1.366, 7.324, 20.805], [10.262, 0.883, 19.033], [8.283, 2.12, 18.657], [8.371, 8.574, 22.386], [4.936, 2.435, 18.749], [3.118, 9.722, 22.808], [1.366, 2.073, 20.798], [4.868, 3.322, 22.381], [10.121, 9.721, 22.811], [10.116, 7.279, 22.763], [1.217, 7.385, 18.65], [10.119, 5.912, 21.289], [0.942, 2.07, 15.291], [1.367, 3.324, 22.383], [6.621, 0.659, 21.28], [3.118, 5.912, 21.288], [6.342, 10.228, 17.154], [7.259, 9.561, 15.275], [3.123, 0.941, 19.145], [6.566, 0.818, 19.144], [4.919, 7.249, 18.633], [3.328, 10.274, 17.362], [1.494, 2.398, 18.625], [6.618, 4.47, 22.809], [6.63, 6.289, 19.19], [8.563, 6.184, 16.973], [1.189, 6.112, 17.159], [3.062, 6.538, 19.161], [10.118, 4.469, 22.811], [2.271, 1.251, 12.056], [3.117, 4.47, 22.811], [4.781, 7.58, 15.511], [1.821, 4.795, 12.696], [7.917, 2.083, 14.166], [1.148, 7.96, 11.929], [8.612, 0.337, 14.463], [10.194, 0.597, 15.476], [4.097, 0.396, 14.319], [3.039, 5.241, 17.499], [9.515, 8.611, 16.136], [8.03, 8.067, 15.595], [6.482, 5.605, 16.683], [9.924, 8.614, 18.672], [8.875, 3.597, 16.169], [8.721, 3.453, 14.454], [3.221, 3.496, 18.572], [10.404, 3.276, 13.977]]}, "structure_after_r2SCAN": {"cell_angstrom": [10.5, 10.5, 28.0], "elements": "O Si O O O O Si O O O Si O O Si O O Si Si Si O O Si O O O Si Si O Si O O O Si O O Si Si O O Si O Si O Si O O O O Si Si O O Si O O Si O O Si O O O O O O O Si O O O Si O O O Hf O O O O O Hf O O Hf O O Hf O O O Hf O O O Hf O O O Hf O Hf O O O O O O O O O O O Hf O O Hf Hf Hf O O Hf O O Hf Hf Hf Hf Hf Hf Hf O O O Hf Hf Hf O O O O O O Hf O Li Li O O Li O Li Li O V Li O O V O O", "tags": "0100100010110011011101001011001101001001100010000001001000010111011011111122122211121122122121122121112221121222221121222221212221111111211112121111111111111111", "positions_angstrom": [[7.891, 5.193, 6.328], [9.163, 1.845, 10.493], [6.822, 0.282, 8.057], [1.609, 0.13, 8.008], [2.01, 1.514, 10.158], [0.536, 1.276, 5.886], [8.693, 3.921, 6.992], [8.406, 7.182, 8.029], [3.872, 8.685, 12.098], [0.491, 7.145, 7.921], [8.919, 4.669, 10.096], [7.741, 2.015, 9.816], [2.058, 3.404, 5.378], [9.74, 7.282, 8.967], [9.749, 6.069, 10.087], [7.305, 9.196, 9.916], [4.563, 2.6, 8.266], [2.763, 7.522, 11.677], [6.576, 6.291, 13.679], [7.447, 4.95, 10.656], [5.439, 8.671, 7.761], [0.042, 8.955, 11.378], [3.94, 5.146, 5.239], [1.858, 6.798, 5.648], [3.004, 4.915, 9.766], [4.308, 0.776, 5.937], [5.969, 5.513, 10.924], [0.72, 10.378, 11.774], [6.03, 9.64, 8.911], [7.02, 7.79, 5.855], [6.415, 9.863, 12.216], [4.052, 0.644, 12.39], [7.302, 1.797, 8.323], [10.126, 8.636, 9.803], [4.41, 7.724, 5.493], [0.564, 7.515, 6.325], [7.835, 9.742, 11.369], [9.622, 7.086, 5.697], [4.414, 2.258, 5.189], [3.638, 3.796, 10.762], [8.664, 0.693, 11.548], [1.221, 1.483, 8.81], [6.127, 2.892, 8.364], [3.434, 6.524, 5.975], [5.018, 4.32, 11.438], [3.928, 3.719, 7.312], [5.436, 10.142, 5.58], [4.317, 1.161, 7.529], [8.194, 6.815, 6.448], [3.628, 3.622, 5.723], [8.135, 2.38, 7.039], [3.044, 6.271, 12.586], [0.884, 2.815, 6.307], [3.536, 6.479, 7.585], [10.147, 1.393, 9.292], [1.424, 10.497, 6.386], [8.848, 4.271, 8.552], [2.868, 0.084, 5.649], [5.616, 8.594, 6.144], [9.568, 3.389, 10.948], [0.703, 9.109, 6.067], [6.14, 6.567, 12.16], [2.633, 3.298, 11.932], [4.914, 10.047, 10.03], [10.112, 3.799, 6.218], [4.1, 2.597, 9.785], [3.683, 6.282, 9.185], [1.507, 2.741, 7.823], [5.281, 6.212, 9.625], [9.004, 8.806, 12.024], [4.843, 9.903, 11.668], [2.977, 7.455, 10.038], [3.813, 6.338, 16.758], [3.932, 9.275, 18.161], [9.278, 0.726, 21.049], [7.53, 10.11, 20.762], [6.868, 4.704, 13.965], [5.778, 9.788, 22.574], [7.529, 7.386, 20.57], [7.526, 2.136, 20.562], [9.283, 4.854, 17.18], [0.921, 9.02, 17.354], [7.466, 0.581, 17.127], [4.027, 8.64, 22.151], [6.228, 8.338, 17.306], [7.882, 7.225, 14.046], [0.527, 8.642, 22.154], [0.527, 4.863, 20.764], [5.807, 3.392, 18.234], [4.027, 10.111, 20.759], [7.527, 3.387, 22.148], [9.216, 3.456, 18.622], [7.528, 4.861, 20.762], [0.179, 3.43, 16.51], [7.564, 7.301, 18.459], [2.279, 2.095, 22.518], [2.282, 7.346, 22.527], [9.236, 6.093, 18.93], [5.778, 5.975, 21.053], [3.739, 9.686, 15.655], [9.488, 10.206, 17.158], [1.752, 1.574, 14.041], [4.025, 4.862, 20.763], [5.774, 7.347, 22.522], [5.777, 2.095, 22.516], [4.06, 1.316, 16.859], [5.657, 6.849, 14.886], [4.024, 7.387, 20.567], [0.786, 1.026, 16.846], [4.025, 2.136, 20.562], [9.274, 2.094, 22.521], [0.527, 10.112, 20.762], [2.277, 0.726, 21.047], [0.524, 7.389, 20.572], [9.441, 0.944, 18.809], [7.443, 2.224, 18.357], [7.529, 8.639, 22.153], [4.07, 2.462, 18.508], [2.276, 9.788, 22.574], [0.524, 2.139, 20.564], [4.026, 3.387, 22.148], [9.279, 9.786, 22.578], [9.275, 7.344, 22.53], [0.395, 7.4, 18.416], [9.277, 5.977, 21.056], [0.133, 1.985, 15.07], [0.526, 3.389, 22.15], [5.779, 0.724, 21.046], [2.276, 5.977, 21.055], [5.512, 10.245, 16.97], [6.476, 9.546, 15.122], [2.294, 0.972, 18.908], [5.717, 0.878, 18.891], [4.101, 7.286, 18.388], [2.505, 10.288, 17.132], [0.634, 2.423, 18.4], [5.777, 4.535, 22.576], [5.798, 6.325, 18.97], [7.704, 6.161, 16.779], [0.355, 6.08, 16.96], [2.239, 6.568, 18.928], [9.277, 4.534, 22.578], [2.177, 1.256, 12.063], [2.275, 4.535, 22.578], [3.901, 7.53, 15.127], [2.061, 4.85, 12.79], [6.757, 1.933, 14.321], [1.169, 7.909, 11.879], [7.748, 0.272, 14.273], [9.411, 0.483, 15.235], [3.767, 0.654, 14.411], [2.219, 5.285, 17.297], [8.704, 8.569, 16.061], [7.228, 8.058, 15.486], [5.606, 5.623, 16.45], [9.114, 8.642, 18.517], [7.857, 3.374, 16.362], [7.643, 3.255, 14.618], [2.357, 3.526, 18.302], [9.252, 3.09, 14.022]]}, "run_times": ["melt and quench of 2 cells with the learned potential PET-MAD, 64 runs (160 atoms): 2,052 to 5,844 s each on 4 vCPUs (AMD EPYC, Intel Xeon).", "r²SCAN relaxation, 127 runs (160 atoms): 99 to 671 s each on 16 vCPUs (AMD EPYC, Intel Xeon).", "HSE06 single point, 4 runs (160 atoms): 463 to 882 s each on 16 vCPUs (AMD EPYC, Intel Xeon)."]}